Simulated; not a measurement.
{"formula": "NaV2O5", "space_group": "Pmmn", "property": "the electronic and static permittivities, Born charges and optical vibrations at Γ", "method": {"name": "the dielectric response, starting from the crystal as relaxed in B3LYP", "program": "our DFT code", "as_run": ["Our DFT code calculated the response to a field and the vibrations at Γ by perturbation theory in B3LYP, for the relaxed crystal, in its magnetic order and averaged over that order's domains. The force constants come from a coarser k-mesh than usual, on which soft polar vibrations come out too soft."], "in_general": "Perturbation theory gives the electronic permittivity and, except in most magnets, the Born charges. Where it can't take the ground state's functional, another stands in. Harmonic vibrations give the ions' part. Against measurements, r²SCAN's electronic permittivity was typically 5% off (HSE06's 2%), at worst 31% high or 66% low, and the top frequency 3%. Across 120 crystals, r²SCAN's static permittivity was typically 4% off below 20, and 21% above. Our DFT code gives the electrons' response and force constants. A repeat uses VASP. Our own scripts take slopes where runs give only forces or Berry phases, impose symmetry and sum rules, find the modes, and apply Gonze and Lee's formulas."}, "notes": ["Our DFT code calculated the response to a field and the vibrations at Γ by perturbation theory in B3LYP, for the relaxed crystal, in its magnetic order and averaged over that order's domains. The force constants come from a coarser k-mesh than usual, on which soft polar vibrations come out too soft."], "caution": "Some of these results are doubtful; see the notes after them.", "values": {"electronic_permittivity": null, "static_permittivity": null, "refractive_index": null, "birefringence": null, "lowest_optical_vibration_at_Γ_in_cm⁻¹": null, "highest_vibration_at_Γ_without_the_longitudinal_shift_in_cm⁻¹": null, "highest_vibration_at_Γ_with_the_longitudinal_shift_in_cm⁻¹": null}, "structure": {"origin_choice": 2, "cell": {"a": 3.599, "b": 11.322, "c": 5.078}, "sites": [["Na", "2a", 0.25, 0.25, 0.1276], ["V", "4e", 0.25, 0.6007, 0.4034], ["O", "2b", 0.25, 0.75, 0.534], ["O", "4e", 0.25, 0.0716, 0.4815], ["O", "4e", 0.25, 0.6205, 0.0914]], "relaxed_in": "B3LYP", "starting_structure": "a measured one from the Crystallography Open Database"}, "notes_on_the_results": {"notes": ["This tool's values are printed only as calculated, and are too unsure to count as results. The response to a field didn't converge with the k-points of our usual mesh, and a run on a finer one gave no result. It has a soft vibration that may be polar, which may need a finer k-mesh than is used for a cell of this size.", "Electronic permittivity ε∞, with the ions held: 4.05 along a, 24.78 along b and 3.02 along c, with a mean of 10.62. Well below the gap and above the vibrations, the mean gives a refractive index of 3.258, and the birefringence is 3.238.", "Born charges in e, as means over directions: Na +0.54 (principal values −0.93, +1.09 and +1.46), V +0.61 (principal values −6.43, +3.96 and +4.31), O1 +7.75 (principal values −1.02, −0.89 and +25.16), O2 −4.13 (principal values −9.15, −3.74 and +0.48), O3 −0.62 (principal values −3.72, −0.67 and +2.52).", "The static permittivity is too unsure to count as a result. A vibration at Γ is imaginary, at 1046i cm⁻¹, so in B3LYP the crystal would distort, unless zero-point motion or heat holds it. The ions' response holds only at a minimum. Moving the atoms along the vibration at 1046i cm⁻¹ would lower the space group to Pmn2_1. From the electrons and the real vibrations alone, the static permittivity would be 9.33 along a, 34.0 along b and 6.15 along c, with a mean of 16.5.", "Optical vibrations at Γ, without the longitudinal shift, run from 1046i to 1034 cm⁻¹, and number 45. Other imaginary ones lie at 402i cm⁻¹. The lowest one's kinetic energy is 90% O, and the highest one's 74% O and 26% V. With the field that a long polar wave brings, the highest frequency in any direction is 1083 cm⁻¹.", "By site, the lowest vibration's kinetic energy is 73% O1 and 12% O2."], "on_the_method": {"caveats": ["This tool's values are printed only as calculated, and are too unsure to count as results. The response to a field didn't converge with the k-points of our usual mesh, and a run on a finer one gave no result. It has a soft vibration that may be polar, which may need a finer k-mesh than is used for a cell of this size.", "The static permittivity is too unsure to count as a result. A vibration at Γ is imaginary, at 1046i cm⁻¹, so in B3LYP the crystal would distort, unless zero-point motion or heat holds it.", "Other imaginary ones lie at 402i cm⁻¹."]}}, "run_times": {"this_calculation": ["Our DFT code, B3LYP DFPT Γ-point phonons with their ground state (32 atoms, 12 k-points, spin-polarised): 3.2 h on 32 vCPUs (Intel Xeon).", "Our DFT code, B3LYP single point (32 atoms, 18 k-points, spin-polarised): 6.7 min on 16 vCPUs (AMD EPYC).", "Our DFT code, B3LYP DFPT permittivity and Born charges with their ground state (32 atoms, 18 k-points, spin-polarised): 2.0 h on 32 vCPUs (Intel Xeon).", "Our DFT code, B3LYP DFPT permittivity and Born charges with their ground state, unfinished (32 atoms, 90 k-points, spin-polarised): 20 h on 32 vCPUs (AMD EPYC).", "Together these used 798 vCPU-hours."]}}